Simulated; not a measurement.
{"formula": "LaPt2Sn2", "space_group": "P2_1/m", "property": "orbital make-up of the electronic states", "method": {"name": "r²SCAN, with Löwdin's projections of the states", "program": "our DFT code", "known_error": "In our tests on 61 crystals, our DFT code and VASP agreed within 0.05 eV on a centre and 1 point on a share nine times in ten, but another choice of orbitals often changes a share by 10 to 60% of itself, and typically moves a centre by 0.1 eV, or by 0.3 for an early metal's d and 0.7 for a metal's p."}, "notes": ["Our DFT code projects the states on free atoms' orbitals, made orthogonal by Löwdin's method, and our own script averages over energy, so counts and shares are approximate.", "A shell's centre is the mean energy of the middle 80% of its filled states, over all its element's atoms, and its marks are the means around their 10% and 90% points. Its count includes its share of the bonds, so a formally empty shell has one too.", "Energies are from the Fermi level, and states are counted down to −12 eV, or −17 for La 5d, Sn 5s and Sn 5p. A shell may have gaps between its marks, so its centre is a mean and needn't be a level. Weight in a distant band can pull a mark far out, and the centre too.", "Densities of states are of both spins, and are converged to about 5%, except beside narrow peaks and in dips. Those at the Fermi level are averaged over about 0.1 eV, so beside a steep edge they take in its tail.", "The rest of the states lies in shells that aren't named, such as most elements' outer s, or in no orbital, as between the atoms. Most metals' empty p shells aren't projected on, so their neighbours' counts and shares take in part of that weight.", "The d shell of La is wide enough to take in part of the neighbours' states, so its weight in the filled states and at the Fermi level can be too high.", "The f shell of La is empty in the free atom, so its count is mixed in from other states, and its weight in the filled states and at the Fermi level depends much on the projection.", "These states are calculated without spin–orbit coupling, which would split Pt 5d and Sn 5p."], "structure": {"cell": {"a": 4.699, "b": 4.646, "c": 10.449, "beta": 92.12}, "sites": [["La", "2e", 0.2315, 0.25, 0.2444], ["Pt", "2e", 0.2601, 0.25, 0.6268], ["Pt", "2e", 0.812, 0.25, 0.0039], ["Sn", "2e", 0.3002, 0.25, 0.8785], ["Sn", "2e", 0.7502, 0.25, 0.5004]], "relaxed_in": "r²SCAN", "starting_structure": "a calculated one from the Alexandria database"}, "values": {"filled_shells": {"La 5d": {"electrons_per_atom": 2.1, "centre_eV": -2.54, "lower_mark_eV": -7.2, "upper_mark_eV": -0.3}, "La 4f": {"electrons_per_atom": 0.2, "centre_eV": -1.91, "lower_mark_eV": -4.9, "upper_mark_eV": -0.2}, "Pt 5d": {"electrons_per_atom": 9.0, "centre_eV": -3.6, "lower_mark_eV": -5.1, "upper_mark_eV": -1.9}, "Sn 5s": {"electrons_per_atom": 1.4, "centre_eV": -7.97, "lower_mark_eV": -9.9, "upper_mark_eV": -2.5}, "Sn 5p": {"electrons_per_atom": 2.7, "centre_eV": -3.43, "lower_mark_eV": -6.4, "upper_mark_eV": -0.6}}, "states_at_the_fermi_level_per_eV_per_atom": 0.49, "mean_states_per_eV_per_atom_in_ranges_from_the_fermi_level": {"−1.5 to 0 eV": 0.54, "−0.3 to 0 eV": 0.46, "0 to 0.3 eV": 0.49, "0 to 1.5 eV": 0.42}, "shares_at_the_fermi_level_percent": {"Sn 5p": 32, "La 5d": 31, "Pt 5d": 22, "La 4f": 5, "Sn 5s": 4, "the rest": 8}, "states_at_the_fermi_level_per_eV_per_atom_of_its_element": {"La 5d": 0.76, "La 4f": 0.11, "Pt 5d": 0.27, "Sn 5s": 0.046, "Sn 5p": 0.39}}, "ground_state": {"method": "r²SCAN", "program": "our DFT code", "energy_above_hull_meV_per_atom": 0, "magnetic_order": "none"}, "notes_on_the_results": {"notes": ["Within 1.5 eV of the Fermi level the density of states, per eV and atom and averaged over about 0.1 eV, is highest (0.67) at −1.25 eV. Within 1.5 eV of the Fermi level it is lowest (0.30) at +1.10 eV."]}, "run_times": {"this_property": ["Our DFT code, r²SCAN single point with density of states (10 atoms, 256 k-points, 1,372-point k-mesh for the density of states): 48 s on 16 vCPUs (AMD EPYC)."]}}